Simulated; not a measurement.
{"formula": "FeTaSe2", "space_group": "P2_1/c", "property": "relaxed structure and formation energy", "method": {"name": "r²SCAN+rVV10", "program": "dft", "known_error": "On layered crystals in our tests, it missed measured formation enthalpies by 0.08 eV per atom and volumes by 1.9% on average. Its competing phases and elements may have used any of our builds. Put on one zero, their energies agreed within 0.13 meV per atom in nine of ten, but about one magnetic run in fifty ended in another state."}, "notes": ["A learned potential took the relaxation's first steps, and DFT finished it. No distortion of lower symmetry was looked for, except any that an order of spins or orbitals brings, so the crystal may be unstable against one.", "The values with spin–orbit coupling rest on a further run, with no atom moved and the spins started along c. All the others leave it out.", "The hull is built from a list of measured and predicted phases of these elements, in the same method. Most of those were relaxed by a learned potential and then loosely by DFT, which in a few left the potential's cell as it was.", "In our tests the cohesive energies of 22 transition metals missed by 0.4 eV per atom on average, and a compound carries its elements' errors in proportion.", "A label such as Se1 counts that element's sites, in the structure's order.", "The formation energy is relative to ferromagnetic bcc Fe, bcc Ta and trigonal Se.", "Our list of phases has no other structure of this formula, so none was compared.", "r²SCAN+rVV10 can give a metal moments that are too large, or that the real one lacks, and can choose the wrong order.", "r²SCAN puts the magnetic metals Cr, Fe and Co too low in energy beside many of their compounds, so this crystal's energy above the hull may be too high."], "caution": "Some of these results are doubtful; see the notes after them.", "structure": {"cell": {"a": 7.554, "b": 6.097, "c": 7.866, "beta": 117.56}, "sites": [["Fe", "4e", 0.1191, 0.14, 0.0649], ["Ta", "4e", 0.0293, 0.5329, 0.8303], ["Se", "4e", 0.2254, 0.7521, 0.6523], ["Se", "4e", 0.3077, 0.238, 0.8972]], "relaxed_in": "r²SCAN+rVV10", "before_relaxation": {"source": "a calculated one from the Alexandria database", "space_group": "P2_1/c", "cell": {"a": 8.144, "b": 6.1, "c": 7.806, "beta": 117.28}, "sites": [["Fe", "4e", 0.1082, 0.1446, 0.0594], ["Ta", "4e", 0.0254, 0.5279, 0.824], ["Se", "4e", 0.2109, 0.7493, 0.6504], ["Se", "4e", 0.2909, 0.2408, 0.8967]]}}, "values": {"formation_energy_eV_per_atom": -0.554, "energy_above_hull_meV_per_atom": 165, "cohesive_energy_eV_per_atom": 5.22, "band_gap_eV": 0.0, "states_at_fermi_level_per_eV_per_atom": 0.15, "unenhanced_sommerfeld_coefficient_mJ_per_K2_per_mol_of_atoms": 0.36, "density_g_per_cm3": 8.16, "volume_Å3_per_atom": 20.07, "magnetic_order": "antiferromagnetic", "kind_of_order_is_decided_in_this_method": false, "net_moment_μB_per_formula_unit": 0.0, "formation_energy_with_spin_orbit_eV_per_atom": -0.553, "band_gap_with_spin_orbit_eV": 0.0, "states_at_fermi_level_with_spin_orbit_per_eV_per_atom": 0.15, "dimensions_of_bonding": 2, "is_polar": false, "nearest_neighbours_Å": {"Fe–Fe": 2.34, "Fe–Se": 2.42, "Fe–Ta": 2.6}, "neighbours": {"Fe": "1 Fe at 2.34 Å, 4 Se at 2.42 to 2.51 Å and 4 Ta at 2.60 to 2.91 Å", "Ta": "4 Fe at 2.60 to 2.91 Å, 5 Se at 2.62 to 2.80 Å and 3 Ta (1 at 2.93 and 2 at 3.25 Å)", "Se1": "2 Fe at 2.46 and 2.51 Å and 3 Ta (1 at 2.62, 1 at 2.63 and 1 at 2.80 Å)", "Se2": "2 Fe at 2.42 and 2.44 Å and 2 Ta at 2.63 and 2.65 Å"}, "lowest_mixture_of_other_formulas": [{"formula": "FeTa4Se8", "space_group": "P6_3/mmc", "share_of_atoms": 0.812, "formation_energy_eV_per_atom": -0.885, "structure_is_by_analogy": true}, {"formula": "Fe", "share_of_atoms": 0.188}], "energy_above_that_mixture_meV_per_atom": 165}, "notes_on_the_results": {"notes": ["The states at the Fermi level are averaged over about 0.1 eV. Its bands overlap so little that this average may be what gives it most of them, so they and the Sommerfeld coefficient are only rough.", "Through its 4 Se, Fe shares edges with 1 Fe and 4 Ta, and corners with 2 Fe (Fe–Se–Fe 117°) and 2 Ta. Through its 5 Se, Ta shares edges with 4 Fe and 3 Ta, and corners with 2 Fe and 2 Ta (Ta–Se–Ta 122°).", "The strongest bonds, judged by their lengths, form layers, and the shortest contact between those is Se–Se at 3.67 Å.", "The magnetic order is undecided, since the lowest states are too close to rank with confidence.", "It has no gap, as the valence and conduction bands overlap, by at least 0.06 eV.", "With spin–orbit coupling it has no gap, as the valence and conduction bands touch. Without it there is none, as they overlap by at least 0.06 eV.", "Its bands, in r²SCAN+rVV10, touch or overlap only slightly, and that functional can close a real gap."]}, "run_times": {"relaxation_and_ground_state": ["The learned potential PET-OMat, first guess at the structure, which DFT may not use (16 atoms): 12 s on 4 vCPUs (AMD EPYC).", "r²SCAN+rVV10 single point, 29 runs: from 10 s (16 atoms, 96 k-points, light settings) to 3.3 min (64 atoms, 36 k-points, spin-polarised, light settings) on 16 vCPUs (Intel Xeon), summing to 19 min.", "r²SCAN+rVV10 relaxation, 9 runs (spin-polarised): from 42 s (32 atoms, 60 k-points, 2 steps) to 3.1 min (32 atoms, 168 k-points, 4 steps) on 16 vCPUs (Intel Xeon), summing to 15 min.", "r²SCAN+rVV10 single point, 2 runs (16 atoms, spin-polarised, light settings): 47 s (96 k-points) and 71 s (90 k-points) on 16 vCPUs (Intel Xeon).", "r²SCAN+rVV10 single point with band energies, 2 runs (32 atoms, 168 k-points, spin-polarised): 1.8 min (bands at 20 k-points) and 4.2 min (bands at 124 k-points) on 16 vCPUs (Intel Xeon).", "r²SCAN+rVV10 single point with density of states (32 atoms, 32 k-points, 256-point k-mesh for the density of states, spin-polarised): 2.2 min on 16 vCPUs (Intel Xeon).", "r²SCAN+rVV10+SOC single point with density of states (32 atoms, 32 k-points, 256-point k-mesh for the density of states): 62 min on 16 vCPUs (Intel Xeon).", "r²SCAN+rVV10+SOC single point with band energies (32 atoms, 32 k-points, bands at 15 k-points): 7.8 min on 16 vCPUs (Intel Xeon).", "Together these used 30 vCPU-hours."]}}